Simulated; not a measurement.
{"formula": "NpC", "space_group": "R-3m", "property": "relaxed structure and formation energy", "method": {"name": "r²SCAN", "program": "dft", "known_error": "On compounds of Pa to Cm in our tests, with or without rVV10, it missed over 50 measured formation enthalpies by 0.07 to 0.08 eV per atom and 147 volumes by 2.2% on average."}, "notes": ["A learned potential took the relaxation's first steps, and DFT finished it. No distortion of lower symmetry was looked for, except any that an order of spins or orbitals brings, so the crystal may be unstable against one.", "The values with spin–orbit coupling rest on a further run, with no atom moved and the spins started along c. All the others leave it out. With Pa to Cm we haven't tested the coupling's effect on the formation energy against measurement, and it can differ much between functionals and between programs.", "The hull is built from a list of measured and predicted phases of these elements, in the same method. Most of those were relaxed by a learned potential and then loosely by DFT, which in a few left the potential's cell as it was.", "In our tests the cohesive energies of Th to Cm missed by up to 1 eV per atom.", "The states at the Fermi level are averaged over about 0.1 eV.", "A partly filled 5f shell has several states in r²SCAN, and a calculation can end in one that is up to 0.1 eV per atom above the lowest, with another gap and another ranking of the magnetic orders. In our tests, r²SCAN's volumes for metals with moments on uranium, plutonium or americium ran from 6% too small to 15% too large. An order of the 5f electrons can distort a crystal far more here than it really does: in our tests it strained a cubic one by 3.5%.", "The moments on neptunium are the spins alone, without the orbital moment, which opposes the spin and is usually as large or larger. The real moments on neptunium, and their order, may be quite different, and in many such metals they vanish.", "Neptunium has no stable isotope, so this crystal is radioactive.", "DFT can miss strong correlation in the 5f bands of neptunium, so the real states at the Fermi level may be quite different.", "r²SCAN can give a metal moments that are too large, or that the real one lacks, and can choose the wrong order."], "caution": "Some of these results are doubtful; see the notes after them.", "structure": {"cell": {"a": 3.494, "c": 9.084}, "sites": [["Np", "3a", 0, 0, 0], ["C", "3b", 0, 0, 0.5]], "relaxed_in": "r²SCAN", "before_relaxation": {"source": "a calculated one from the Materials Project", "left_out_as_compressed": true, "compared_with": "the relaxed cell, which is over 3% larger"}}, "values": {"formation_energy_eV_per_atom": -0.188, "energy_above_hull_meV_per_atom": 116, "cohesive_energy_eV_per_atom": 6.18, "band_gap_eV": 0.0, "states_at_fermi_level_per_eV_per_atom": 0.67, "unenhanced_sommerfeld_coefficient_mJ_per_K2_per_mol_of_atoms": 1.57, "density_g_per_cm3": 12.92, "volume_Å3_per_atom": 16.01, "magnetic_order": "ferromagnetic", "kind_of_order_is_decided_in_this_method": false, "net_moment_μB_per_formula_unit": 3.03, "formation_energy_with_spin_orbit_eV_per_atom": -0.249, "band_gap_with_spin_orbit_eV": 0.0, "states_at_fermi_level_with_spin_orbit_per_eV_per_atom": 0.88, "dimensions_of_bonding": 3, "is_polar": false, "nearest_neighbours_Å": {"Np–C": 2.52}, "neighbours": {"Np": "6 C at 2.52 Å and 12 Np (6 at 3.49 and 6 at 3.64 Å) [NpC₆ octahedron]", "C": "6 Np at 2.52 Å"}, "lowest_mixture_of_other_formulas": [{"formula": "Np2C3", "space_group": "I-43d", "share_of_atoms": 0.625, "formation_energy_eV_per_atom": -0.304, "structure_is_from": "the Materials Project"}, {"formula": "Np2C", "space_group": "P-3m1", "share_of_atoms": 0.375, "formation_energy_eV_per_atom": -0.305, "structure_is_by_analogy": true}], "energy_above_that_mixture_meV_per_atom": 116}, "measured": ["Measured on NpC (NaCl type, Fm-3m): Sommerfeld coefficient 21.1 mJ/(K²·mol of atoms).", "Measured on NpC (NaCl type, Fm-3m): saturation moment per atom 1.1 μB (extrapolated to 0 K).", "Measured on NpC (Fm-3m): saturation moment per atom 0.7 μB."], "notes_on_the_results": {"notes": ["The crystal's relaxation began in space group Fm-3m with 2 atoms in the primitive cell, and didn't keep that symmetry.", "Through its 6 C, Np shares edges with 12 Np, and corners with 6 Np (Np–C–Np 180°).", "The formation energy is relative to α-Np and graphite.", "Another structure of this formula, one from the Materials Project in space group Fm-3m, lies 20 meV per atom above the crystal.", "The magnetic order is undecided, since an order that lay near or below parallel spins in rougher runs has no final run on this structure.", "Spin–orbit coupling's change in the states at the Fermi level is so large that it may come from a sharp peak in the density of states, and is then unreliable."]}, "run_times": {"relaxation_and_ground_state": ["r²SCAN single point, 9 runs: from 3 s (2 atoms, 12×12×12 k-mesh, light settings) to 87 s (4 atoms, 864 k-points, spin-polarised, light settings) on 4 vCPUs (AMD EPYC), summing to 5.0 min.", "r²SCAN single point, 2 runs (8 atoms, 2,000 k-points, spin-polarised): 58 to 68 s each on 16 vCPUs (AMD EPYC).", "r²SCAN relaxation, 2 runs (2 atoms, spin-polarised): 46 s (14×14×14 k-mesh, 7 steps) and 47 s (19×19×19 k-mesh, 4 steps) on 4 vCPUs (AMD EPYC).", "r²SCAN relaxation, 3 runs (spin-polarised): from 72 s (8 atoms, 289 k-points, 8 steps) to 97 s (8 atoms, 432 k-points, 6 steps) on 16 vCPUs (AMD EPYC), summing to 4.2 min.", "r²SCAN single point with band energies (2 atoms, 19×19×19 k-mesh, bands at 686 k-points, spin-polarised): 59 s on 4 vCPUs (AMD EPYC).", "r²SCAN single point with density of states (2 atoms, 17×17×17 k-mesh, spin-polarised): 40 s on 4 vCPUs (AMD EPYC).", "r²SCAN+SOC single point with density of states (2 atoms, 17×17×17 k-mesh): 49 s on 16 vCPUs (AMD EPYC).", "Together these used 2.4 vCPU-hours."]}}